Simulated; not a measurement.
{"formula": "Am6ReO12", "space_group": "R-3", "property": "Bader charges", "method": {"name": "r²SCAN, with Bader's analysis of the density", "program": "our DFT code", "known_error": "In our tests on over 100 crystals, our DFT code's and VASP's mean charges of an element differed by 0.01 e in the median, and by about 0.3 e at most, in perchlorates, where our DFT code's match a calculation with all the electrons."}, "notes": ["A Bader charge is not an oxidation state: in a salt it's usually smaller, and in an alloy it also counts how the atoms share the space.", "Our own script averages the atoms' charges, and gives any maximum of the density on a bond between two like atoms of a non-metal or metalloid to those atoms.", "Electrons between the atoms, as in an electride, count as an atom's unless the density has a maximum there.", "The values leave out spin–orbit coupling.", "The remaining notes are on the crystal's structure and ground state.", "Nearly all the compounds of Am from which the hull is built are copies of like elements' compounds, so a missing competing phase is likelier than usual.", "A partly filled 5f shell has several states in r²SCAN, and a calculation can end in one that is up to 0.1 eV per atom above the lowest, with another gap and another ranking of the magnetic orders. In our tests against measurement, r²SCAN bound trivalent americium too weakly, by about 0.8 eV for each Am atom, and tetravalent by 0.4. So it can make americium divalent where it really isn't.", "The ground state's moments on americium are the spins alone, without the orbital moments that spin–orbit coupling brings. In trivalent americium, the usual kind, the orbital moment cancels the spin, so americium may really have no moment.", "r²SCAN puts the filled 5f levels of americium too high and the empty ones too low, which can close a gap, and then makes its magnetic order unreliable.", "Without a U, r²SCAN can turn an insulating oxide or halide with moments into a metal.", "r²SCAN can give a metal moments that are too large, or that the real one lacks, and can choose the wrong order."], "caution": "The crystal's structure or ground state is in some doubt; see the notes after the results.", "structure": {"cell": {"a": 9.988, "c": 9.592}, "sites": [["Am", "18f", 0.0482, 0.2561, 0.6538], ["Re", "3a", 0, 0, 0], ["O", "18f", 0.0345, 0.226, 0.402], ["O", "18f", 0.0419, 0.1861, 0.8942]], "relaxed_in": "r²SCAN", "starting_structure": "a guess, made by putting other elements into another crystal's structure, with its cell estimated from like compounds, by learned potentials and a fit to DFT's volumes"}, "values": {"mean_charges_e": {"Am": 2.09, "Re": 2.65, "O": -1.27}, "mean_basin_volumes_Å3": {"Am": 17.5, "Re": 10.6, "O": 13.4}}, "ground_state": {"method": "r²SCAN", "program": "our DFT code", "energy_above_hull_meV_per_atom": 23, "magnetic_order": "ferromagnetic"}, "notes_on_the_results": {"notes": ["The remaining notes are on the crystal's structure and ground state.", "The Re ions lie on a symmetry axis and, by a rough count from the net moment, may have their d level partly filled, and no run started from a Jahn–Teller distortion that alternates from ion to ion. So r²SCAN could have missed a gap that needs such a distortion, or an order of the orbitals or charges.", "The ground state leaves out spin–orbit coupling, which is strong on Re, and can change or remove the moments, and with them the order and any gap.", "A further run with spin–orbit coupling ended with markedly other moments than the ground state's, which may or may not be the coupling's doing."]}, "run_times": {"this_property": ["Our DFT code, r²SCAN single point with Bader charges (19 atoms, 432 k-points, spin-polarised): 1.7 min on 16 vCPUs (Intel Xeon)."]}}